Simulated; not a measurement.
{"material": "amorphous SiO₂/largely crystalline HfO₂ with an oxide layer of 50% Ga and 50% Mo", "family": "dipole layers between amorphous silica and largely crystalline hafnia", "design": {"dopant": "Ga", "codopant": "Mo", "share": 50}, "added_cations_1e14_per_cm2": {"Ga": 3.63, "Mo": 3.63}, "method": "Learned potentials made this structure. NEP89 quenched the two films, and PET-MAD relaxed them, and then, with every mass set to 25 u, melted the middle of the stack at 5000 K, held it at 3200 K for 4.5 ps, cooled it to 1400 K in 9 ps and then to 100 K, and relaxed it. r²SCAN at 500 eV (PAW, Γ point, dipole correction) then relaxed it for up to 12 steps, towards 0.12 eV/Å. Atoms tagged 0 stayed where the potentials put them, and those tagged 2 moved as one body. The undoped stacks' and crystalline oxides' values were calculated beforehand in the DFT code, with the same PAW files. A threshold shift is the vacuum step of a blank, which is the same stack with a layer of HfO₂, less this stack's.", "check_against_measurements": "This method missed its check: for six elements, differences between mean shifts were 0.32 V off, where 0.25 was allowed and predicting no change gives 0.44. That supports a large change's direction, and not its size. The other quantities are unchecked. No measured shift was compared for Ga. No measured shift was compared for Mo.", "limits": "There is no silicon channel, gate metal or fixed charge, and the layer was put at the interface by hand. The potentials have no explicit long-range electrostatics. PET-MAD's energies favour large dipoles more than r²SCAN's do, so it probably exaggerates differences between layers. The slab's free faces can set its gap. The melt's height is fixed by an assumed volume for each oxide, which the added thickness mostly repeats.", "note": "This is one small glass. Its step scatters from glass to glass by 0.6 to 1.2 V, depending on the layer, so only the mean of many is a prediction. A state's shares are as the DFT code divides it among the atoms, and another division would give other shares.", "zero_of_the_shifts": "The blank only adds HfO₂ to HfO₂, which should shift nothing, yet its vacuum step lies 0.26 ± 0.05 V from that of the stack with no layer, for an unknown cause. So the zero of these shifts is unsure by about that much, and those from the blank were mostly more negative than the measured ones.", "threshold_shift_of_all_cells_V": {"mean": -0.004, "standard_error": 0.075, "cells": 128, "mean_from_the_stack_with_no_layer": 0.261}, "r2SCAN": {"vacuum_step_hafnia_less_silica_eV": -1.411, "slab_gap_eV": 2.776, "highest_filled_state_shares": {"O": 0.96, "Si": 0.0, "Hf": 0.03, "Ga": 0.0, "Mo": 0.01}, "lowest_empty_state_shares": {"O": 0.39, "Si": 0.01, "Hf": 0.03, "Ga": 0.01, "Mo": 0.56}, "threshold_shift_V": 0.443, "largest_force_left_eV_per_angstrom": 0.095, "dopants": {"Ga": {"effective_coordination_number": 3.94, "oxygen_bond_angstrom": 1.849, "share_of_its_oxygens_on_Si": 0.2, "share_of_its_oxygens_on_Hf": 0.4}, "Mo": {"effective_coordination_number": 4.13, "oxygen_bond_angstrom": 1.799, "share_of_its_oxygens_on_Si": 0.06, "share_of_its_oxygens_on_Hf": 0.56}}, "Si_O_Si_bridges": 46, "oxygens_on_one_Si": 4, "O_O_bonds": 0}, "structure_from_the_learned_potentials": {"cell_angstrom": [10.5, 10.5, 30.0], "elements": "O O O Si O O Si O O Si Si Si O O Si Si O Si O Si O Si Si Si O O Si O Si O O O Si Si O O Si O O Si O O Si O O O O O O O O O O Si O Si Si O O Si O O O O O O O O Si O O O O Hf Hf O O O O O O O O Hf Hf O O Hf O O O Hf O O O O Hf Hf O O O O Hf O Hf O O O Hf O Hf Hf O O O O O Hf Hf Hf O O O Hf Hf O O Hf O Hf O O O Hf O Hf O O O O Hf O Hf O O O Ga Ga O O Mo O O Mo O O O Ga O Mo O O O O Mo O O O Ga O", "tags": "01101111001111000100001000001101110101111011110100001100111001111000101021211221222121121211111111222211122221221211122112212211122222112112221111111111111111111111111111", "positions_angstrom": [[9.99, 1.163, 5.494], [7.317, 1.259, 10.806], [3.462, 7.979, 11.776], [6.334, 0.602, 7.284], [0.013, 8.549, 9.459], [5.73, 2.527, 12.212], [7.198, 2.674, 11.529], [1.551, 9.967, 11.345], [8.33, 4.993, 7.987], [7.31, 4.896, 9.251], [0.173, 1.768, 9.404], [5.664, 7.317, 9.743], [8.015, 9.17, 10.442], [10.391, 2.854, 10.593], [10.016, 8.405, 7.875], [2.273, 7.023, 7.104], [2.165, 5.665, 6.206], [8.463, 8.347, 11.756], [5.89, 4.426, 8.57], [10.462, 2.546, 6.284], [2.137, 4.033, 8.276], [7.879, 7.685, 6.061], [10.003, 3.236, 12.113], [8.198, 4.75, 6.37], [9.816, 9.944, 7.374], [5.176, 10.099, 6.732], [4.969, 8.501, 6.954], [7.59, 0.715, 6.266], [4.684, 1.368, 12.748], [7.03, 6.496, 9.5], [8.616, 7.689, 7.499], [3.878, 5.742, 13.036], [10.354, 6.119, 11.152], [0.512, 8.794, 11.027], [2.608, 6.528, 8.629], [7.491, 3.95, 10.528], [9.007, 10.452, 6.049], [10.254, 4.889, 12.236], [2.517, 5.258, 10.875], [8.01, 0.155, 9.881], [4.983, 10.263, 12.56], [3.49, 7.952, 6.51], [3.602, 6.318, 11.577], [9.838, 9.148, 12.086], [9.542, 0.646, 9.672], [3.233, 1.558, 11.975], [8.546, 9.016, 5.297], [8.902, 6.832, 11.277], [6.987, 0.029, 8.649], [0.841, 7.789, 7.154], [8.214, 6.169, 5.527], [1.482, 3.083, 5.923], [4.744, 6.184, 10.435], [4.492, 9.203, 11.414], [6.249, 7.796, 6.216], [5.566, 3.624, 7.172], [1.903, 5.263, 9.372], [7.516, 8.36, 13.033], [1.735, 1.348, 9.644], [2.477, 4.132, 6.691], [10.492, 2.224, 7.866], [8.119, 9.384, 17.389], [5.795, 8.452, 10.885], [3.831, 10.195, 10.273], [1.564, 5.412, 14.971], [5.664, 2.043, 7.484], [4.088, 3.887, 6.543], [4.992, 8.235, 8.543], [2.581, 0.59, 10.801], [6.736, 4.058, 6.123], [0.291, 5.51, 9.688], [9.41, 3.754, 5.94], [3.495, 0.364, 22.689], [8.807, 0.272, 20.578], [2.082, 5.621, 23.174], [4.925, 5.598, 20.712], [5.284, 7.265, 18.915], [8.703, 2.122, 24.653], [8.705, 9.118, 24.654], [2.385, 5.724, 20.777], [0.967, 0.371, 22.888], [6.218, 3.872, 22.889], [0.645, 9.122, 24.7], [6.505, 5.653, 19.312], [9.999, 0.37, 24.281], [7.138, 5.266, 17.163], [4.99, 4.06, 18.618], [2.083, 9.121, 23.174], [4.811, 2.055, 20.33], [8.704, 5.622, 24.656], [5.736, 1.689, 17.142], [9.051, 3.696, 20.601], [2.114, 0.572, 19.24], [7.61, 3.805, 19.153], [7.592, 5.636, 21.039], [7.811, 7.257, 19.022], [3.846, 7.469, 20.418], [6.399, 2.225, 19.146], [8.746, 7.365, 22.696], [3.453, 9.119, 24.647], [8.747, 0.366, 22.698], [0.645, 2.122, 24.702], [0.993, 9.207, 19.454], [3.415, 0.109, 15.928], [0.952, 5.401, 19.172], [6.219, 0.373, 22.888], [3.494, 3.868, 22.69], [0.966, 3.871, 22.886], [4.746, 7.371, 24.275], [10.086, 5.468, 20.763], [7.335, 9.122, 23.181], [2.081, 2.122, 23.173], [7.568, 9.021, 20.907], [5.893, 2.121, 24.702], [9.593, 1.318, 16.697], [10.12, 1.888, 20.771], [9.954, 5.745, 17.499], [4.746, 0.37, 24.274], [9.999, 3.87, 24.28], [3.064, 8.859, 16.934], [4.372, 5.061, 15.887], [0.968, 7.37, 22.888], [6.22, 7.372, 22.89], [3.738, 3.937, 20.59], [4.746, 3.871, 24.275], [5.893, 5.62, 24.703], [9.217, 4.545, 15.096], [6.548, 8.947, 18.905], [2.4, 9.122, 21.073], [7.333, 2.122, 23.18], [3.452, 2.119, 24.644], [3.454, 5.622, 24.645], [0.646, 5.62, 24.7], [9.999, 7.37, 24.28], [4.889, 9.378, 20.279], [9.106, 7.326, 20.621], [3.496, 7.367, 22.689], [2.402, 2.206, 21.152], [7.563, 2.106, 21.03], [8.744, 3.869, 22.698], [7.334, 5.622, 23.182], [5.893, 9.123, 24.702], [3.576, 0.382, 20.635], [2.765, 8.119, 18.81], [4.848, 1.534, 14.385], [8.472, 2.848, 12.515], [1.156, 2.195, 19.663], [3.224, 6.064, 14.671], [0.438, 2.785, 13.344], [0.233, 7.355, 19.3], [8.637, 5.692, 16.36], [2.434, 3.663, 19.126], [9.498, 9.622, 15.135], [5.176, 0.496, 15.937], [2.413, 5.652, 17.652], [3.311, 7.668, 15.506], [6.474, 9.999, 15.21], [7.899, 8.848, 14.703], [10.118, 9.14, 20.999], [3.57, 4.315, 17.282], [9.94, 10.445, 18.907], [2.871, 2.923, 16.631], [7.188, 0.428, 19.174], [8.232, 7.233, 15.574], [9.694, 10.14, 16.881], [5.07, 9.552, 17.398], [0.997, 9.373, 17.208], [0.945, 7.279, 11.508], [0.42, 4.3, 14.324], [10.487, 3.608, 19.072]]}, "structure_after_r2SCAN": {"cell_angstrom": [10.5, 10.5, 30.0], "elements": "O O O Si O O Si O O Si Si Si O O Si Si O Si O Si O Si Si Si O O Si O Si O O O Si Si O O Si O O Si O O Si O O O O O O O O O O Si O Si Si O O Si O O O O O O O O Si O O O O Hf Hf O O O O O O O O Hf Hf O O Hf O O O Hf O O O O Hf Hf O O O O Hf O Hf O O O Hf O Hf Hf O O O O O Hf Hf Hf O O O Hf Hf O O Hf O Hf O O O Hf O Hf O O O O Hf O Hf O O O Ga Ga O O Mo O O Mo O O O Ga O Mo O O O O Mo O O O Ga O", "tags": "01101111001111000100001000001101110101111011110100001100111001111000101021211221222121121211111111222211122221221211122112212211122222112112221111111111111111111111111111", "positions_angstrom": [[9.99, 1.163, 5.494], [7.336, 1.185, 10.859], [3.45, 7.959, 11.76], [6.334, 0.602, 7.284], [0.017, 8.529, 9.456], [5.707, 2.508, 12.155], [7.193, 2.637, 11.508], [1.526, 9.953, 11.351], [8.33, 4.993, 7.987], [7.31, 4.896, 9.251], [0.154, 1.74, 9.394], [5.664, 7.319, 9.74], [8.021, 9.108, 10.39], [10.377, 2.81, 10.596], [10.016, 8.405, 7.875], [2.273, 7.023, 7.104], [2.165, 5.665, 6.206], [8.447, 8.3, 11.723], [5.89, 4.426, 8.57], [10.462, 2.546, 6.284], [2.137, 4.033, 8.276], [7.879, 7.685, 6.061], [9.988, 3.198, 12.112], [8.198, 4.75, 6.37], [9.816, 9.944, 7.374], [5.176, 10.099, 6.732], [4.969, 8.501, 6.954], [7.59, 0.715, 6.266], [4.641, 1.374, 12.702], [7.031, 6.491, 9.516], [8.616, 7.689, 7.499], [3.907, 5.728, 13.016], [10.36, 6.086, 11.15], [0.502, 8.766, 11.026], [2.608, 6.528, 8.629], [7.504, 3.888, 10.48], [9.007, 10.452, 6.049], [10.258, 4.848, 12.222], [2.53, 5.238, 10.864], [8.007, 0.114, 9.882], [4.93, 10.266, 12.535], [3.49, 7.952, 6.51], [3.609, 6.302, 11.562], [9.812, 9.106, 12.073], [9.529, 0.614, 9.654], [3.2, 1.563, 11.918], [8.546, 9.016, 5.297], [8.903, 6.784, 11.268], [6.987, 0.029, 8.649], [0.841, 7.789, 7.154], [8.214, 6.169, 5.527], [1.482, 3.083, 5.923], [4.75, 6.179, 10.423], [4.462, 9.192, 11.394], [6.249, 7.796, 6.216], [5.566, 3.624, 7.172], [1.907, 5.256, 9.367], [7.462, 8.314, 12.969], [1.71, 1.304, 9.608], [2.477, 4.132, 6.691], [10.492, 2.224, 7.866], [8.008, 9.402, 17.306], [5.778, 8.463, 10.873], [3.791, 10.164, 10.245], [1.52, 5.403, 14.902], [5.664, 2.043, 7.484], [4.088, 3.887, 6.543], [4.992, 8.235, 8.543], [2.55, 0.566, 10.774], [6.736, 4.058, 6.123], [0.299, 5.488, 9.685], [9.41, 3.754, 5.94], [3.387, 0.358, 22.603], [8.694, 0.273, 20.495], [1.974, 5.615, 23.088], [4.82, 5.585, 20.625], [5.18, 7.269, 18.848], [8.595, 2.116, 24.568], [8.597, 9.112, 24.569], [2.277, 5.72, 20.698], [0.859, 0.365, 22.803], [6.11, 3.866, 22.803], [0.537, 9.116, 24.615], [6.4, 5.654, 19.223], [9.891, 0.364, 24.195], [7.04, 5.279, 17.067], [4.867, 4.048, 18.534], [1.975, 9.115, 23.089], [4.698, 2.049, 20.252], [8.596, 5.616, 24.57], [5.623, 1.677, 17.084], [8.936, 3.693, 20.514], [2.006, 0.566, 19.147], [7.49, 3.799, 19.071], [7.484, 5.633, 20.949], [7.707, 7.251, 18.93], [3.734, 7.471, 20.328], [6.279, 2.22, 19.061], [8.638, 7.359, 22.611], [3.345, 9.113, 24.561], [8.639, 0.36, 22.612], [0.537, 2.116, 24.616], [0.875, 9.203, 19.375], [3.309, 0.113, 15.845], [0.839, 5.4, 19.09], [6.111, 0.367, 22.803], [3.386, 3.862, 22.605], [0.858, 3.865, 22.8], [4.638, 7.365, 24.19], [9.974, 5.46, 20.674], [7.227, 9.116, 23.096], [1.973, 2.116, 23.088], [7.464, 9.009, 20.819], [5.785, 2.115, 24.616], [9.517, 1.343, 16.654], [10.013, 1.882, 20.688], [9.853, 5.738, 17.443], [4.638, 0.364, 24.189], [9.891, 3.864, 24.194], [2.94, 8.87, 16.839], [4.289, 5.052, 15.84], [0.86, 7.364, 22.802], [6.112, 7.366, 22.805], [3.629, 3.936, 20.511], [4.638, 3.865, 24.189], [5.785, 5.614, 24.617], [9.155, 4.524, 15.05], [6.44, 8.946, 18.815], [2.29, 9.12, 20.988], [7.225, 2.116, 23.095], [3.344, 2.113, 24.559], [3.346, 5.616, 24.56], [0.538, 5.614, 24.615], [9.891, 7.364, 24.194], [4.779, 9.383, 20.196], [8.995, 7.328, 20.536], [3.388, 7.361, 22.604], [2.285, 2.194, 21.066], [7.456, 2.109, 20.949], [8.636, 3.863, 22.612], [7.226, 5.616, 23.097], [5.785, 9.117, 24.616], [3.468, 0.376, 20.552], [2.659, 8.139, 18.723], [4.764, 1.553, 14.331], [8.45, 2.836, 12.51], [1.048, 2.19, 19.573], [3.184, 6.053, 14.621], [0.408, 2.742, 13.352], [0.125, 7.353, 19.23], [8.553, 5.688, 16.286], [2.326, 3.655, 19.047], [9.353, 9.704, 15.039], [5.073, 0.482, 15.871], [2.322, 5.669, 17.602], [3.231, 7.665, 15.439], [6.367, 9.984, 15.135], [7.79, 8.849, 14.636], [10.011, 9.143, 20.926], [3.449, 4.31, 17.215], [9.817, 10.43, 18.828], [2.721, 2.936, 16.554], [7.061, 0.425, 19.113], [8.221, 7.246, 15.499], [9.587, 10.161, 16.789], [4.957, 9.538, 17.316], [0.863, 9.366, 17.107], [0.937, 7.253, 11.514], [0.37, 4.271, 14.31], [10.377, 3.599, 18.992]]}, "run_times": ["melt and quench of 2 cells with the learned potential PET-MAD, 64 runs (170 atoms): 2,516 to 6,238 s each on 4 vCPUs (AMD EPYC, Intel Xeon).", "r²SCAN relaxation, 128 runs (170 atoms): 104 to 777 s each on 16 vCPUs (AMD EPYC, Intel Xeon).", "HSE06 single point, 4 runs (170 atoms): 717 to 987 s each on 16 vCPUs (AMD EPYC, Intel Xeon)."]}